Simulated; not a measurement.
{"formula": "Bi2O3", "space_group": "P-42_1c", "property": "point defect", "of": {"defect": "Zr on Bi's site"}, "method": {"name": "HSE06 supercell at one k-point, with the atoms held where r²SCAN left them after a search in PBEsol, and corrected for its size", "program": "VASP 6.6.1, with our DFT code for the band gap and the permittivities, and pydefect 0.10.1 for the correction", "known_error": "Twenty donors' levels were 0.13 eV from measured ones on average, but the eight deeper than 0.1 eV were 0.3 off and the worst 1.2."}, "notes": ["Charges from +1 to −1 were calculated, in a supercell of 60 atoms whose images lie 9.7 Å apart. There, at one mean-value k-point, away from Γ, VASP relaxed eleven defect structures with PBEsol, and then, with r²SCAN, the best at each charge that the defect held. A relaxation stops, often at its first step in the second functional, once it is predicted to gain under 4 meV more in the first or 8 meV in the second, and that gain is counted. One that runs out of steps may have up to 50 meV left. The size correction (after Kumagai and Oba) uses a static permittivity of 19 to 42 by axis.", "Only the nearest neighbours are listed, so longer bonds may be left out.", "A shallow level's depth isn't the hybrid's own, since the model takes its mass and permittivity from the study in r²SCAN. In such a compound of Bi, HSE06's gap may be too wide as well as too narrow, and the levels' depths err with it.", "The remaining notes are on the crystal's structure and ground state.", "A real form can lie above another if it is made at high pressure or temperature. DFT can also misrank two forms, as r²SCAN puts rutile above anatase, and hcp Co above bcc.", "With spin–orbit coupling a gap in r²SCAN is usually too narrow, so it needn't be nearer the real one than the gap without."], "caution": "Some of these results are doubtful; see the notes after them.", "values": {"host_band_gap_eV": 2.68, "stable_charges": [1, 0], "transition_levels": [{"charges": "+1/0", "above_valence_band_eV": 2.68, "below_conduction_band_eV": 0.0, "kind": "shallow donor"}]}, "structure": {"cell": {"a": 7.851, "c": 5.637}, "sites": [["Bi", "8e", 0.0271, 0.2586, 0.243], ["O", "4d", 0, 0.5, 0.4018], ["O", "8e", 0.1794, 0.2111, 0.5467]], "relaxed_in": "r²SCAN", "starting_structure": "a measured one from the Crystallography Open Database"}, "ground_state": {"method": "r²SCAN", "program": "our DFT code", "energy_above_hull_meV_per_atom": 8, "magnetic_order": "none"}, "notes_on_the_results": {"notes": ["VASP then ran HSE06 on two of the defect's structures and on the perfect cell, with the atoms held. Those are the states that were stable in r²SCAN or might become so, with any other spin that lay lowest in PBEsol but that neither of the two could hold, and the hybrid hasn't tested any other charge. The valence-band top is the perfect cell's highest level, moved by r²SCAN's step from its k-point to the true top, and the gap of 2.7 eV is HSE06's by our DFT code. These values leave out spin–orbit coupling, which narrows the ground state's gap by 0.17 eV.", "As the Fermi level rises through the gap, the defect's charge goes from +1 to 0. (+1/0) is shallow: no deeper state of its electron was found, and a hydrogen-like model with a calculated band mass of 0.35 free-electron masses binds it by under 0.01 eV. No negative state was found to be stable in the gap.", "Counting from the valence-band top, the study from r²SCAN's energies, in the same gap, has (+1/0) shallow, under 0.01 eV from the conduction-band bottom by a hydrogen-like model.", "At a charge of +1, it has 5 O at 1.96 to 2.29 Å, where Bi had 4 O at 2.11 to 2.38 Å, and lies 0.4 Å off the site, and 2 O atoms have moved 0.6 to 0.7 Å towards the defect's site.", "In HSE06 some of the charge is in a band at a charge of 0, so that state is left out.", "Where Zr has a partly filled d or f shell, its levels are less sure, since its structures and spins come from semilocal functionals, and a hybrid too can misplace such a shell. At a charge of −1 the extra electrons spread widely from each of the search's usual starting structures that settled in PBEsol, whose conduction band lies too low. So four distorted starting structures were relaxed again at a k-point where that band lies 0.43 eV higher. None gave a settled structure with those electrons localised in the gap. A DX centre isn't ruled out.", "These further numbers aren't settled. A state at a charge of 0 isn't counted, since some of the charge is in a band. If it is counted, then by HSE06's own states, at +1 and 0, (+1/0) lies 0.56 eV inside the conduction band. The energy of so spread an electron depends on the cell. At its one k-point, the perfect crystal's lowest empty level lies 0.61 eV above the conduction-band bottom, and the electron gains up to 0.13 eV by exchange with itself.", "The remaining notes are on the crystal's structure and ground state.", "The crystal lies 8 meV per atom above another structure of this formula, a measured one (COD 1526458) in space group P2_1/c.", "Without spin–orbit coupling, a wide gap in r²SCAN of an oxide of Bi is typically within about 10% of the measured edge of absorption."]}, "run_times": {"this_property": ["Our DFT code, r²SCAN single point (20 atoms, 24 k-points): 14 s on 4 vCPUs (AMD EPYC).", "Our DFT code, HSE06 single point (20 atoms, 36 k-points): 66 s on 16 vCPUs (AMD EPYC).", "Our DFT code, r²SCAN single point with band energies (20 atoms, 54 k-points, bands at 4 k-points): 16 s on 4 vCPUs (AMD EPYC).", "Our DFT code, r²SCAN DFPT Γ-point phonons, permittivity and Born charges with their ground state (20 atoms, 48 k-points, further k-points of its own for the field's response): 80 s on 16 vCPUs (AMD EPYC).", "pydefect, finite-size charge corrections, 11 runs: 2 to 3 s each on 4 vCPUs, summing to 23 s.", "Its runs, timed or not, include those on the perfect crystal, and the semilocal search for the defect's structures."]}}